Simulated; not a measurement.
{"formula": "Yb(OH)2Cl", "space_group": "Pnma", "property": "altermagnetism and spin splitting", "method": {"name": "r²SCAN+rVV10", "program": "dft", "known_error": "Its classing of a given order agreed with a second analysis for all 137 antiferromagnets in our tests, so it is as sure as the calculated order and structure."}, "notes": ["These values belong to the calculated collinear order, which may well not be the real one, and another order would have others.", "The values leave out spin–orbit coupling.", "The remaining notes are on the crystal's structure and ground state.", "r²SCAN binds trivalent Yb too weakly, by about 0.6 eV for each Yb atom beyond its usual error, and divalent YbCl₂ by 0.4, in our tests against measurement. It also puts Yb's filled 4f levels too high, which narrows the gap of a compound of divalent Yb or closes it.", "Beside the open 4f shell of trivalent Ce, Eu or Yb, the gap in r²SCAN+rVV10 usually opens at the 4f levels, and was 4 to 8 times too narrow in our tests on five oxides.", "r²SCAN+rVV10 can choose the wrong magnetic order, or give one to a crystal that really has none."], "structure": {"cell": {"a": 12.559, "b": 3.53, "c": 6.11}, "sites": [["Yb", "4c", 0.0546, 0.25, 0.2515], ["O", "4c", 0.0453, 0.25, 0.8678], ["O", "4c", 0.4185, 0.25, 1.0014], ["H", "4c", 0.1165, 0.25, 0.8063], ["H", "4c", 0.3453, 0.25, 0.0515], ["Cl", "4c", 0.2869, 0.25, 0.6054]], "relaxed_in": "r²SCAN+rVV10", "starting_structure": "a calculated one from the Materials Project"}, "values": {"is_altermagnet": false, "largest_spin_moment_within_a_sphere_μB": 0.94, "best_other_order_less_best_altermagnet_meV_per_magnetic_atom": -1.3}, "ground_state": {"method": "r²SCAN+rVV10", "program": "dft", "energy_above_hull_meV_per_atom": 0, "magnetic_order": "antiferromagnetic"}, "notes_on_the_results": {"notes": ["In the calculated order, spins are parallel out to 3.53 Å, and opposed in all of the Yb–Yb pairs at 3.77 Å and in all at 3.80 Å. The real crystal's pattern can be another.", "It isn't an altermagnet, since an inversion takes one spin's atoms to the other's, which makes the two spins' bands the same at every k-point. Of the orders that were searched, the best altermagnet lies 1.3 meV per Yb higher. That compares the best order of each sort on the structure and k-points of the search's rougher runs, and so leaves out what each gains by relaxing."]}}